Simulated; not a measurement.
{"formula": "LiLa2PuS5", "space_group": "Cmc2_1", "property": "relaxed structure and formation energy", "method": {"name": "r²SCAN", "program": "dft", "known_error": "On compounds of Pa to Cm in our tests, with or without rVV10, it missed over 50 measured formation enthalpies by 0.07 to 0.08 eV per atom and 147 volumes by 2.2% on average."}, "notes": ["A learned potential took the relaxation's first steps, and DFT finished it. No distortion of lower symmetry was looked for, except any that an order of spins or orbitals brings, so the crystal may be unstable against one.", "The values with spin–orbit coupling rest on a further run, with no atom moved and the spins started along c. All the others leave it out. With Pa to Cm we haven't tested the coupling's effect on the formation energy against measurement, and it can differ much between functionals and between programs.", "The hull is built from a list of measured and predicted phases of these elements, in the same method. Most of those were relaxed by a learned potential and then loosely by DFT, which in a few left the potential's cell as it was.", "In our tests the cohesive energies of Th to Cm missed by up to 1 eV per atom.", "The density takes Pu's mass number as 244.", "A label such as La1 counts that element's sites, in the structure's order.", "Our list of phases has no other structure of this formula, so none was compared.", "A partly filled 5f shell has several states in r²SCAN, and a calculation can end in one that is up to 0.1 eV per atom above the lowest, with another gap and another ranking of the magnetic orders.", "The moments on plutonium are the spins alone, without the orbital moment, which opposes the spin and is usually as large or larger. The real moments on plutonium, and their order, may be quite different, or they may vanish. With five 5f electrons plutonium's real moment is about 1 μB at most, and with six it is zero, so a larger spin here doesn't mean a larger real moment.", "Plutonium has no stable isotope, so this crystal is radioactive.", "Its band edges weren't searched for again with spin–orbit coupling, so its gap with that may be too wide. Its two gaps alone don't show whether spin–orbit coupling has inverted the bands.", "With spin–orbit coupling a gap in r²SCAN is usually too narrow, unless the bands are inverted, so it needn't be nearer the real one than the gap without.", "r²SCAN can choose the wrong magnetic order, or give one to a crystal that really has none."], "values": {"formation_energy_eV_per_atom": -2.22, "energy_above_hull_meV_per_atom": 35, "cohesive_energy_eV_per_atom": 5.27, "band_gap_eV": 0.47, "gap_is_direct": true, "least_direct_gap_eV": 0.47, "density_g_per_cm3": 5.54, "volume_Å3_per_atom": 22.93, "magnetic_order": "antiferromagnetic", "kind_of_order_is_decided_in_this_method": true, "net_moment_μB_per_formula_unit": 0.0, "formation_energy_with_spin_orbit_eV_per_atom": -2.216, "band_gap_with_spin_orbit_eV": 0.24, "dimensions_of_bonding": 3, "is_polar": true, "nearest_neighbours_Å": {"Li–S": 2.35, "Pu–S": 2.68, "La–S": 2.92}, "neighbours": {"Li": "4 S (2 at 2.35, 1 at 2.40 and 1 at 2.50 Å) [LiS₄, with angles of 91, 101, 117 and 121°]", "La1 and La2": "8 S at 2.92 to 3.18 Å", "Pu": "6 S (1 at 2.68, 2 at 2.79 and 3 at 2.80 Å) [PuS₆ octahedron, angles 82 to 102°]", "S1": "1 Li at 2.40 Å and 4 La (2 at 2.92 and 2 at 2.99 Å)", "S2": "1 Li at 2.50 Å, 1 Pu at 2.80 Å and 4 La (2 at 3.05 and 2 at 3.18 Å)", "S3 and S4": "2 Pu at 2.79 to 2.80 Å and 3 La at 3.02 to 3.14 Å", "S5": "2 Li at 2.35 Å (121° apart), 1 Pu at 2.68 Å and 2 La at 2.95 and 3.09 Å"}, "shortest_distances_of_other_pairs_Å": {"Li–Pu": 3.71, "Li–La": 3.75, "La–Pu": 3.81}, "lowest_mixture_of_other_formulas": [{"formula": "LiLaS2", "space_group": "P2_1/c", "share_of_atoms": 0.444, "formation_energy_eV_per_atom": -2.147, "structure_is_from": "Alexandria"}, {"formula": "La2S3", "space_group": "Pnma", "share_of_atoms": 0.278, "formation_energy_eV_per_atom": -2.517, "structure_is_from": "the Materials Project"}, {"formula": "Pu2S3", "space_group": "Pnma", "share_of_atoms": 0.278, "formation_energy_eV_per_atom": -2.167, "structure_is_by_analogy": true}], "energy_above_that_mixture_meV_per_atom": 35}, "structure": {"cell": {"a": 4.078, "b": 16.753, "c": 12.085}, "sites": [["Li", "4a", 0, 0.0116, 0], ["La", "4a", 0, 0.378, 0.1835], ["La", "4a", 0, 0.3891, 0.7976], ["Pu", "4a", 0, 0.3041, 0.4815], ["S", "4a", 0, 0.0021, 0.1978], ["S", "4a", 0, 0.1371, 0.4822], ["S", "4a", 0, 0.1957, 0.1389], ["S", "4a", 0, 0.209, 0.8237], ["S", "4a", 0, 0.4565, 0.4146]], "relaxed_in": "r²SCAN", "before_relaxation": {"source": "a calculated one from the Alexandria database", "space_group": "Cmc2_1", "cell": {"a": 4.068, "b": 16.671, "c": 11.994}, "sites": [["Li", "4a", 0, 0.0167, 0], ["La", "4a", 0, 0.376, 0.1786], ["La", "4a", 0, 0.3907, 0.794], ["Pu", "4a", 0, 0.3011, 0.4758], ["S", "4a", 0, 0.0001, 0.198], ["S", "4a", 0, 0.136, 0.4794], ["S", "4a", 0, 0.1926, 0.1308], ["S", "4a", 0, 0.2102, 0.8208], ["S", "4a", 0, 0.4537, 0.4123]]}}, "notes_on_the_results": {"notes": ["Through its 4 S, Li shares edges with 4 La, and corners with 2 Li (Li–S–Li 121°), 4 La and 3 Pu. Through its 8 S, La1 shares faces with 3 La and 1 Pu, edges with 2 Li, 3 La and 2 Pu, and corners with 2 Li, 4 La and 2 Pu. Through its 8 S, La2 shares faces with 3 La, edges with 2 Li, 3 La and 3 Pu, and corners with 2 Li, 4 La and 3 Pu. Through its 6 S, Pu shares a face with 1 La, edges with 5 La and 2 Pu, and corners with 3 Li and 5 La.", "The formation energy is relative to bcc Li, double hcp La, distorted δ-Pu (not its usual form, antiferromagnetic in r²SCAN, unlike the real metal) and orthorhombic S₈.", "Its gap is called direct or indirect in the zone of the magnetic cell, which is twice as large as the crystal's primitive cell and folds its bands. r²SCAN puts the filled 5f levels of plutonium too high and the empty ones too low, so the real gap may be much wider than r²SCAN's."]}, "run_times": {"relaxation_and_ground_state": ["The learned potential PET-OMat, first guess at the structure, which DFT may not use (18 atoms): 12 s on 4 vCPUs (AMD EPYC).", "r²SCAN single point, 4 runs (18 atoms, spin-polarised): from 1.8 min (24 k-points, light settings) to 11 min (24 k-points) on 4 vCPUs (Intel Xeon), summing to 18 min.", "r²SCAN single point, 8 runs (spin-polarised): from 32 s (36 atoms, 12 k-points, light settings) to 4.1 min (36 atoms, 60 k-points) on 16 vCPUs (Intel Xeon), summing to 13 min.", "r²SCAN relaxation, with its SCF unconverged (18 atoms, 120 k-points, spin-polarised): 4.5 min on 16 vCPUs (Intel Xeon).", "r²SCAN relaxation, 2 runs (spin-polarised, 8 steps): 6.9 min (36 atoms, 24 k-points) and 33 min (18 atoms, 120 k-points) on 16 vCPUs (Intel Xeon).", "r²SCAN single point with band energies, 4 runs (36 atoms, spin-polarised): from 3.8 min (60 k-points, bands at 20 k-points) to 9.2 min (60 k-points, bands at 87 k-points) on 16 vCPUs (Intel Xeon), summing to 23 min.", "r²SCAN+SOC single point with band energies (36 atoms, 12 k-points, bands at 14 k-points): 11 min on 16 vCPUs (Intel Xeon).", "Together these used 26 vCPU-hours."]}}